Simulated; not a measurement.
{"property": "capture of carriers at a defect's level", "host": "wurtzite GaN", "formula": "GaN", "space_group": "P6_3mc", "defect": "Fe on a site of Ga next to an interstitial H", "symbol": "Fe_Ga–H_i", "level": "(+1/0)", "method": "Every value is calculated by DFT, and not measured, in our plane-wave PAW DFT code. Each is under its method's name: the screened hybrid HSE06; DD-r²SCAN, which is r²SCAN with a share of 1/ε∞ = 0.184 of unscreened exact exchange; the middle-range hybrid HISS; or plain r²SCAN, whose gap is too narrow. The cell has 156 sites, on r²SCAN's lattice, with one mean-value k-point and smooth cutoffs centred on 480 eV (HSE06 and HISS) and 510 eV (DD-r²SCAN and r²SCAN). Each charge's start came from a search of many sites, shapes and spins in r²SCAN and HSE06, on an earlier build. HSE06 relaxed those starts. To find two states that a downhill path joins, one charge's structure is then given the other charge and relaxed. Each method relaxed both states at those spins, and followed each along the line through the minima, with closed shells kept unpolarised. Lower electronic states were searched for at both minima's structures, and not at the other points. The points take a looser SCF tolerance than the default, which moved a test's energy by under 0.2 meV. Where the carrier leaves its orbital on the defect, the difference of the two curves is extended as a straight line. Levels have Kumagai and Oba's correction (Phys. Rev. B 89, 195205), and count from that method's own band edges. The ions beyond the cell are added, as a second vibration that a point charge displaces, to the relaxation energies, Huang–Rhys factors, light, barriers and cross-sections. Cross-sections follow Alkauskas, Yan and Van de Walle (Phys. Rev. B 90, 075202), on each method's anharmonic curves. All take HSE06's electron–phonon coupling with the bands within 26 meV of the edge, uncorrected for the cell's charge, and a point charge's Sommerfeld factor at HSE06's harmonic mean mass. That analysis is by our own code. There is no spin–orbit coupling, dispersion term, vibrational entropy or narrowing of the gap by vibrations.", "lab_check": {"result": "This kind missed most of the marks that were set before it was compared with measurements. Only its levels passed. The figures are HSE06's, mostly for Si, Ge and GaN, and no gate oxide or silicon nitride was checked.", "levels": "Passed in HSE06 and DD-r²SCAN, and missed in the other two. 55 of 57 were found, and missed by 0.13 eV on average (10% of the gap), and by up to 0.67. DD-r²SCAN's missed by 0.13, HISS's by 0.18 and r²SCAN's by 0.28. Differences within a host missed by 0.14 eV, which is 90% of their mean size, though those over 0.2 eV had the right sign in 93% of pairs. The only three in oxides (Ga₂O₃ and ZnO) were all about 0.4 eV too shallow (34 to 71% of their depth). HSE06's gaps of GaN and AlN are 8% too narrow, and the other hybrids' 5 to 16% too wide. Oxides' gaps may be further off.", "relaxation_energies": "Missed. 20 were too large by 0.17 eV on average (53% of the measured mean), as an offset and not a factor, and the other hybrids' were larger still. In GaN about 0.07 eV of that comes from how the measured ones are defined. Changes within a host were good to 28%, and those over 0.1 eV had the right sign in 96% of pairs. Ten phonon energies were 37% too low, largely as they leave out the ions beyond the cell.", "light": "Missed. All 16 energies were too low, by 0.45 eV on average (17%; DD-r²SCAN's missed by 12% and HISS's by 11%) and by up to 1.3 in ZnO, though changes over 0.2 eV within a host all had the right sign. Ten widths in GaN were within 11% on average, but their order was unreliable.", "cross_sections": "Missed badly. 30 of 44 got a value. The 16 that release under three times their relaxation energy were off by a median factor of 10, and by up to 10⁵. The other 14 were off by a median factor of about 6,000, and by up to 10¹⁰ or more, nearly all too low, as were all 7 at attractive centres.", "barriers": "Missed. The cross-sections' own had a value for only 11, which missed by 0.02 eV on average, or as much as their size. Of the 16 classical barriers on the curves, 8 were under 0.1 eV, and the rest were 0.12 to 2.3 eV. So a high barrier or a small cross-section here doesn't show that the real capture is slow."}, "known_error": "A random sample, of 69 levels of 25 defects, was repeated in HSE06 in a cell about twice as large, at one k-point. In gaps over 2 eV the levels moved by 0.3% of the gap on average, the relaxation energies by 1.5% of their mean and the barriers by 5% of theirs. In narrower gaps those were 1.3%, 7% and 27%, the last mostly in a few cases. Cross-sections typically moved under twofold, but at worst by over 10⁵ (in Ge). By the later, fuller set of those repeats, about one in nine distances between the minima, and one in seven Huang–Rhys factors, moved by 10% or more. Searching 26 crossings in all coordinates changed their barriers by about 20% of their mean, and lowered 5 by over 0.1 eV. In a small cell, VASP's HSE06 repeated 172 sums of the two relaxation energies to 0.3% of their mean in the wider gaps, and to 0.5% in the narrower. In one more it ended in another electronic state, and was 55% higher. A barrier that rests on an extended curve is rough. Searching 61 defects again, with three times the random moves, found a lower state at 7 of their 183 stable charges (4%).", "definitions": "Q is the mass-weighted distance along the straight line from the higher charge's minimum (x = 0) to the lower's (x = 1). A charge's relaxation energy is its energy at the other's structure above its own minimum. Its phonon energy is from the cell's curvature along Q about that minimum, and its Huang–Rhys factor counts the phonons in its relaxation. A barrier on the curves is the least classical energy at which the two states meet, with the carrier at its band's edge. Tunnelling or a crossing off the line can make a real activation energy far lower, and a repulsive centre's field adds to it. Marcus's is (released − λ)²/4λ, for the mean relaxation energy λ, where the two are within twofold. A capture is inverted if it releases more than the final charge's relaxation energy. Light's energies are vertical ones, between the level and that band's edge. They're given where they lie in the gap and both charges keep the carrier on the defect, and don't show that it glows. A width is at half height, for a Gaussian. It takes one vibration along the line for all those in the cell, and so is narrower than they would give wherever soft and stiff ones both take part. A cross-section is for direct capture by many phonons alone, into one final structure, and is the coefficient over √(3kT/m), with the density-of-states mass. It leaves out capture through excited or hydrogen-like states, other vibrations, Auger capture and light, so a real one can be far larger. The carrier is taken to be in its band, though many oxides trap holes by themselves. A host's atom between the sites, with an empty site beside it, has sometimes just swung aside by about 1 Å, with its bonds whole. A small v is a vacancy.", "notes_with_values_in_HSE06_unless_they_name_another_method": ["Some of these results are doubtful; see the notes after them."], "band_gap_eV": {"HSE06": 3.21, "DD-r²SCAN": 3.69, "HISS": 4.06, "r²SCAN": 2.36}, "level_above_valence_band_eV": {"HSE06": 1.53, "DD-r²SCAN": 1.81, "HISS": 1.6, "r²SCAN": 1.19}, "distance_between_the_minima_u½Å": {"HSE06": 2.89, "DD-r²SCAN": 2.9, "HISS": 2.81, "r²SCAN": 2.88}, "longest_move_of_an_atom_Å": {"HSE06": 0.3, "DD-r²SCAN": 0.3, "HISS": 0.3, "r²SCAN": 0.3}, "part_of_each_relaxation_energy_from_ions_beyond_the_cell_eV": 0.14, "states": [{"charge": 1, "net_spin_μB": 5, "structure_in_HSE06": "One H lies between the sites, with 1 N at 1.01 Å. One Fe lies 0.89 Å from a 4-fold site of Ga, with 4 N at 1.91 to 2.21 Å, 1 H at 2.04 Å and 3 Ga at 2.65 Å. Those two atoms are 2.04 Å apart.", "relaxation_energy_eV": {"HSE06": 0.72, "DD-r²SCAN": 0.73, "HISS": 0.77, "r²SCAN": 0.64}, "phonon_energy_meV": {"HSE06": 27, "DD-r²SCAN": 27, "HISS": 29, "r²SCAN": 25}, "Huang_Rhys_factor": {"HSE06": 23.0, "DD-r²SCAN": 23.0, "HISS": 23.0, "r²SCAN": 21.0}}, {"charge": 0, "net_spin_μB": 4, "structure_in_HSE06": "One H lies between the sites, with 1 N at 1.02 Å. One Fe lies 0.59 Å from a 4-fold site of Ga, with 1 H at 1.84 Å and 3 N at 1.94 Å. Those two atoms are 1.84 Å apart.", "relaxation_energy_eV": {"HSE06": 0.95, "DD-r²SCAN": 0.98, "HISS": 1.02, "r²SCAN": 0.83}, "phonon_energy_meV": {"HSE06": 29, "DD-r²SCAN": 30, "HISS": 31, "r²SCAN": 28}, "Huang_Rhys_factor": {"HSE06": 29.0, "DD-r²SCAN": 29.0, "HISS": 30.0, "r²SCAN": 26.0}}], "electron_capture": {"reaction": "Fe_Ga–H_i(+1) + e⁻ → Fe_Ga–H_i(0)", "centre": "attractive", "energy_released_eV": {"HSE06": 1.69, "DD-r²SCAN": 1.88, "HISS": 2.46, "r²SCAN": 1.17}, "barrier_rests_on_an_extended_curve_in": "HSE06, DD-r²SCAN, HISS and r²SCAN", "barrier_on_the_curves_eV": {"r²SCAN": 0.03}, "Marcus's_barrier_eV": {"HSE06": 0.22, "DD-r²SCAN": 0.31, "HISS": 0.68, "r²SCAN": 0.06}, "emitted_light_eV": {"HSE06": 0.74, "DD-r²SCAN": 0.9, "HISS": 1.44, "r²SCAN": 0.34}, "its_width_at_0_K_eV": {"HSE06": 0.45, "DD-r²SCAN": 0.45, "HISS": 0.47}, "absorbed_light_that_frees_the_carrier_eV": {"HSE06": 2.4, "DD-r²SCAN": 2.61, "HISS": 3.23, "r²SCAN": 1.82}, "doubts_on_the_cross_section": "An attractive centre often captures much faster through its hydrogen-like states.", "direct_multiphonon_cross_section_at_300_K_cm²": {"HSE06": 5.7e-16, "DD-r²SCAN": 9.2e-17, "HISS": 5.6e-20, "r²SCAN": 1.4e-14}, "its_range_among_the_hybrids_in_decades": 4.0, "in_HSE06": {"coupling_eV_per_u½Å": 0.021, "coupling_taken_at": "Fe_Ga–H_i(0)", "Sommerfeld_factor_at_300_K": 7.4, "coefficient_at_300_K_cm³_per_s": 1.5e-08, "cross_section_cm²": {"150 K": 3.8e-16, "450 K": 8.7e-16}, "its_activation_energy_near_300_K_eV": 0.03}}, "hole_capture": {"reaction": "Fe_Ga–H_i(0) + h⁺ → Fe_Ga–H_i(+1)", "centre": "neutral", "energy_released_eV": {"HSE06": 1.53, "DD-r²SCAN": 1.81, "HISS": 1.6, "r²SCAN": 1.19}, "Marcus's_barrier_eV": {"HSE06": 0.14, "DD-r²SCAN": 0.27, "HISS": 0.14, "r²SCAN": 0.07}, "emitted_light_eV": {"HSE06": 0.81, "DD-r²SCAN": 1.08, "HISS": 0.83, "r²SCAN": 0.55}, "its_width_at_0_K_eV": {"HSE06": 0.36, "DD-r²SCAN": 0.36, "HISS": 0.37, "r²SCAN": 0.34}, "absorbed_light_that_frees_the_carrier_eV": {"HSE06": 2.48, "DD-r²SCAN": 2.79, "HISS": 2.62, "r²SCAN": 2.03}, "doubts_on_the_cross_section": "The coupling along the line is very weak, as it is where symmetry forbids it, so other vibrations, or a band just past the edge, may carry the capture. With the coupling at Fe_Ga–H_i(0) instead, HSE06 gives 2.2e-21 cm².", "direct_multiphonon_cross_section_at_300_K_cm²": {"HSE06": 2.8e-20, "DD-r²SCAN": 1.8e-22, "HISS": 2.9e-20, "r²SCAN": 9.6e-19}, "its_range_among_the_hybrids_in_decades": 2.2, "in_HSE06": {"coupling_eV_per_u½Å": 0.0014, "coupling_taken_at": "Fe_Ga–H_i(+1)", "Sommerfeld_factor_at_300_K": 1.0, "coefficient_at_300_K_cm³_per_s": 2.9e-13, "cross_section_cm²": {"150 K": 1.5e-20, "450 K": 6.4e-20}, "its_activation_energy_near_300_K_eV": 0.04}}, "agreement_between_methods": {"the_level_lies": {"in the gap's lower half": "HSE06, DD-r²SCAN and HISS", "in the gap's upper half": "r²SCAN"}, "the_lower_barrier_on_the_curves_is": {"the electron's": "HSE06, DD-r²SCAN and r²SCAN", "the hole's": "HISS"}, "the_electron's_capture_is": {"inverted": "HSE06, DD-r²SCAN, HISS and r²SCAN"}, "the_hole's_capture_is": {"inverted": "HSE06, DD-r²SCAN, HISS and r²SCAN"}, "range_of_λ_among_the_hybrids_as_percent_of_its_mean": 7}, "atoms_in_HSE06": {"orbital_that_takes_the_carrier": "By Löwdin's projections at x = 0.5 and one k-point, which can make like atoms differ, it has 74% on Fe1 (mostly d), 8% on N5 (mostly p) and 6% on N1 (mostly p), and 1% on the half of the atoms that is furthest from the defect.", "bonds_and_near_distances_that_change_most_Å_from_+1_to_0": ["N5–Fe1 2.210 → 2.682", "H1–Fe1 2.044 → 1.836", "Ga6–Fe1 2.655 → 2.792", "Ga4–Fe1 2.654 → 2.791", "Ga5–Fe1 2.654 → 2.790", "N5–Ga7 2.075 → 1.946"], "columns": "atom | place at x = 0, in Å from the defect's middle | move to x = 1, in Å | moments at x = 0 and 1, in μB | Bader charges likewise", "nearest_atoms": ["H1 | 0.00 0.00 1.02 | 0.00 0.00 0.09 | 0.01 0.01 | 0.29 0.30", "Fe1 | 0.00 0.00 -1.02 | 0.00 0.00 0.30 | 3.93 3.49 | 1.52 1.19", "N1 | 0.00 0.00 2.03 | 0.00 0.00 0.10 | 0.02 -0.01 | -1.46 -1.51", "N2 | -1.65 -0.95 -0.82 | -0.03 -0.02 -0.01 | 0.19 0.10 | -1.65 -1.70", "N3 | 1.64 -0.95 -0.82 | 0.03 -0.02 -0.01 | 0.19 0.10 | -1.65 -1.70", "N4 | 0.00 1.90 -0.82 | 0.00 0.04 -0.01 | 0.19 0.10 | -1.65 -1.70", "N5 | 0.00 0.00 -3.23 | 0.00 0.00 -0.17 | 0.13 0.00 | -1.70 -1.69", "Ga1 | 0.00 1.89 2.51 | 0.00 0.01 0.02 | 0.00 0.00 | 1.70 1.70", "Ga2 | 1.64 -0.94 2.51 | 0.01 0.00 0.02 | 0.00 0.00 | 1.70 1.70", "Ga3 | -1.64 -0.95 2.50 | -0.01 0.00 0.02 | 0.00 0.00 | 1.70 1.70", "Ga4 | 0.00 1.96 -2.81 | 0.00 -0.09 0.02 | 0.02 0.01 | 1.67 1.67", "Ga5 | 1.70 -0.98 -2.81 | -0.08 0.04 0.02 | 0.02 0.01 | 1.67 1.67", "Ga6 | -1.70 -0.98 -2.81 | 0.08 0.04 0.02 | 0.02 0.01 | 1.67 1.68", "Ga7 | 0.00 0.00 -5.31 | 0.00 0.00 -0.04 | 0.02 0.00 | 1.68 1.68"]}, "curves_in_HSE06": {"columns": "x | Q in u½Å | the cell's energy in eV above its own minimum, of Fe_Ga–H_i(+1) | of Fe_Ga–H_i(0). Brackets mark a point that the curve leaves out, as one charge's electrons are changing their state there or before it, and a dash one that wasn't obtained.", "points": ["-1.30 | -3.75 | 2.686 | –", "-1.06 | -3.05 | 1.478 | –", "-0.78 | -2.26 | 0.671 | –", "-0.47 | -1.35 | 0.197 | (1.378)", "0.00 | 0.00 | 0.000 | 0.807", "0.25 | 0.72 | 0.042 | 0.460", "0.50 | 1.45 | 0.157 | 0.208", "0.75 | 2.17 | 0.336 | 0.053", "1.00 | 2.89 | 0.575 | 0.000", "1.41 | 4.07 | 1.104 | 0.149", "1.81 | 5.24 | 1.836 | 0.612", "2.22 | 6.40 | 2.828 | 1.411", "2.63 | 7.60 | 4.189 | 2.612"]}, "host_crystal": {"primitive_cell_Å": ["3.1839 0.0000 0.0000", "-1.5920 2.7574 0.0000", "0.0000 0.0000 5.1846"], "supercell_matrix": [[3, -1, 1], [-2, -3, 2], [1, -2, -2]], "nearest_image_Å": 12.6, "means_over_directions_in_r²SCAN": {"optical_permittivity": 5.43, "static_permittivity": 9.95, "mean_longitudinal_optical_phonon_meV": 91}, "masses_of_one_band_and_valley_in_HSE06": {"electron": {"density_of_states": 0.2, "harmonic_mean": 0.2}, "hole": {"density_of_states": 1.4, "harmonic_mean": 0.51}}}, "notes_on_the_results": {"notes_with_values_in_HSE06_unless_they_name_another_method": ["This Fe_Ga–H_i(0) lies 0.14 eV above the lowest that was found at that charge, and so is metastable. The level between the two charges' lowest states is at 1.38 eV from the valence band's edge.", "At the other charge's structure Fe_Ga–H_i(0) has a lower electronic state than the one whose values are given: by 0.13 eV in HSE06 (net spin 4 μB), 0.11 eV in DD-r²SCAN (net spin 4 μB) and 0.18 eV in HISS (net spin 4 μB).", "In r²SCAN the carrier changes its orbital on the defect between the minima. The curves keep to one orbital, so barriers beyond that change are less sure."]}, "run_times": ["HSE06 relaxation and search for lower electronic states in our DFT code, 2 runs (157 atoms): 376 to 488 s each on 32 vCPUs (AMD EPYC).", "HSE06 relaxation and search for lower electronic states in our DFT code, 2 runs (157 atoms): 39 to 53 s each on one H100.", "HSE06 in our DFT code: both charges' relaxations, the points of both curves, and the searches for lower electronic states (157 atoms): 265 s on one H100.", "HSE06 relaxation of the perfect supercell, and band edges in the primitive cell, in our DFT code (156 atoms): 19 s on one H200.", "HSE06 electron–phonon couplings with the band edges in our DFT code (157 atoms): 177 s on one H100.", "DD-r²SCAN in our DFT code: both charges' relaxations, the points of both curves, and the searches for lower electronic states (157 atoms): 369 s on one H100.", "DD-r²SCAN relaxation of the perfect supercell, and band edges in the primitive cell, in our DFT code (156 atoms): 17 s on one H200.", "HISS in our DFT code: both charges' relaxations, the points of both curves, and the searches for lower electronic states (157 atoms): 399 s on one H100.", "HISS relaxation of the perfect supercell, and band edges in the primitive cell, in our DFT code (156 atoms): 28 s on one H200.", "r²SCAN in our DFT code: both charges' relaxations, the points of both curves, and the searches for lower electronic states (157 atoms): 1,959 s on 32 vCPUs (AMD EPYC 9755).", "r²SCAN relaxation of the perfect supercell, and band edges in the primitive cell, in our DFT code (156 atoms): 12 s on one H200."]}